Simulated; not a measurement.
{"formula": "HgCd2Cl6", "space_group": "C2/m", "property": "refractive index and optical absorption", "method": {"name": "r²SCAN+rVV10 by independent particles, moved to HSE06's gap, without excitons, local fields, phonons or spin–orbit coupling", "program": "dft", "known_error": "In our tests on 54 crystals with direct gaps over 1.2 eV, it missed the refractive index measured below the gap by 3% on average, while Abbe numbers were about a quarter too high, and absorption near the edge was often only half the measured."}, "notes": ["Local fields would lower the index and the absorption most for light polarised perpendicular to its layers. In our tests on four layered semiconductors, that index less the one within the layers was 0.2 to 0.6 too high, so a large birefringence may be half the real one, and a small one many times too small or of the wrong sign. If p, d or f levels of Hg form a band edge, spin–orbit coupling mixes them, which can brighten a weak or forbidden transition, though not one that parity forbids.", "The onsets share the error of HSE06's gap. In our tests on 31 oxides and halides of Zn, Cd, Ga, In, Ge, Sn or Sb, HSE06's gap was nearly always narrower than the measured one, by 0.55 eV on average.", "The remaining notes are on the crystal's structure and ground state.", "The gap of a halide in r²SCAN+rVV10 is typically 25 to 35% too narrow, by our tests."], "structure": {"cell": {"a": 13.406, "b": 3.848, "c": 8.859, "beta": 101.2}, "sites": [["Hg", "2a", 0, 0, 0], ["Cd", "4i", 0.3335, 0, 0.6649], ["Cl", "4i", 0.0297, 0, 0.3095], ["Cl", "4i", 0.304, 0, 0.3617], ["Cl", "4i", 0.3587, 0, 0.9679]], "relaxed_in": "r²SCAN+rVV10", "starting_structure": "a calculated one from the Alexandria database"}, "values": {"refractive_index_at_long_wavelengths": 1.91, "electronic_permittivity": 3.65, "refractive_index_at_589_nm": 1.95, "refractive_index_at_589_nm_by_polarisation": {"at 32° from a": 1.92, "along b": 1.97, "at 43° from c": 1.97}, "birefringence_at_long_wavelengths": 0.047, "birefringence_at_589_nm": 0.049, "abbe_number": 29, "onset_of_direct_absorption_at_1_per_μm_eV": 4.25, "onset_above_band_gap_eV": 0.45, "onset_of_direct_absorption_at_10_per_μm_eV": 4.7, "direct_absorption_at_589_nm_per_μm": 0, "efficiency_of_an_ideal_solar_cell_0.5_μm_thick_by_direct_absorption_percent": 0.0}, "ground_state": {"method": "r²SCAN+rVV10", "program": "dft", "energy_above_hull_meV_per_atom": 11, "magnetic_order": "none"}, "notes_on_the_results": {"notes": ["Every transition is moved up by 0.86 eV, which makes the least direct gap 4.02 eV, as in HSE06. The band gap in HSE06 is 3.80 eV, and without phonons nothing is absorbed between the two.", "The transition across r²SCAN+rVV10's least direct gap, at Γ, is forbidden or nearly so: its Kane energy 2|p|²/m is under 0.01 eV. The first transition at that point whose mean Kane energy is 1 eV or more lies 0.31 eV higher.", "The polarisations' onsets lie close together: their spread, from where one reaches 1 per μm to where all do, is 0.08 eV.", "Up to 11 eV, the mean ε₂, smoothed by 0.1 eV, has peaks of 3.2 at 6.6 eV and 5.6 at 8.6 eV."]}, "run_times": {"this_property": ["HSE06 single point with band energies (9 atoms, 48 k-points, bands at 1 k-point): 17 s on 16 vCPUs (Intel Xeon).", "r²SCAN+rVV10 single point with independent-particle optics (9 atoms, 96 k-points, 48-point k-mesh for the optics, 93 bands, k·p interpolation between the k-points): 67 s on 4 vCPUs (Intel Xeon).", "r²SCAN+rVV10 single point with independent-particle optics (9 atoms, 96 k-points, 1 k-point for the optics, 19 empty bands): 28 s on 4 vCPUs (Intel Xeon).", "Together these used 11 vCPU-minutes."]}}